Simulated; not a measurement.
{"formula": "Ti3In5", "space_group": "Pmmm", "property": "relaxed structure and formation energy", "method": {"name": "r²SCAN", "program": "dft", "known_error": "On alloys and other crystals with few anions or none in our tests, it missed measured formation enthalpies by 0.05 eV per atom and volumes by 1.5% on average. Its competing phases and elements may have used any of our builds. Put on one zero, their energies agreed within 0.13 meV per atom in nine of ten, but about one magnetic run in fifty ended in another state."}, "notes": ["A learned potential took the relaxation's first steps, and DFT finished it. No distortion of lower symmetry was looked for, except any that an order of spins or orbitals brings, so the crystal may be unstable against one.", "The hull is built from a list of measured and predicted phases of these elements, in the same method. Most of those were relaxed by a learned potential and then loosely by DFT, which in a few left the potential's cell as it was.", "In our tests the cohesive energies of 22 transition metals missed by 0.4 eV per atom on average, and a compound carries its elements' errors in proportion.", "The states at the Fermi level are averaged over about 0.1 eV.", "A label such as Ti1 counts that element's sites, in the structure's order.", "The formation energy is relative to ω-Ti (lower in r²SCAN than its usual form) and tetragonal In.", "Our list of phases has no other structure of this formula, so none was compared."], "caution": "Some of these results are doubtful; see the notes after them.", "values": {"formation_energy_eV_per_atom": -0.188, "energy_above_hull_meV_per_atom": 68, "cohesive_energy_eV_per_atom": 3.44, "band_gap_eV": 0.0, "states_at_fermi_level_per_eV_per_atom": 0.46, "unenhanced_sommerfeld_coefficient_mJ_per_K2_per_mol_of_atoms": 1.09, "density_g_per_cm3": 7.42, "volume_Å3_per_atom": 20.07, "magnetic_order": "antiferromagnetic", "kind_of_order_is_decided_in_this_method": true, "net_moment_μB_per_formula_unit": 0.0, "dimensions_of_bonding": 3, "is_polar": false, "nearest_neighbours_Å": {"In–In": 2.94, "Ti–In": 2.99}, "neighbours": {"Ti1": "8 In (4 at 2.99 and 4 at 3.04 Å) and 4 Ti at 3.08 Å [cuboctahedron]", "Ti2": "10 In (2 at 2.99, 6 at 3.04 and 2 at 3.13 Å) and 2 Ti at 3.08 Å [cuboctahedron]", "In1": "4 Ti at 2.99 Å and 8 In (4 at 3.04 and 4 at 3.18 Å) [cuboctahedron]", "In2": "4 In at 2.94 Å and 8 Ti (4 at 3.04 and 4 at 3.13 Å) [cuboctahedron]", "In3": "8 In (4 at 3.04 and 4 at 3.14 Å) and 4 Ti at 3.04 Å [cuboctahedron]", "In4": "6 In (2 at 2.94, 2 at 3.14 and 2 at 3.18 Å) and 6 Ti (2 at 2.99 and 4 at 3.04 Å) [cuboctahedron]"}, "lowest_mixture_of_other_formulas": [{"formula": "Ti2In5", "space_group": "P4/mbm", "share_of_atoms": 0.583, "formation_energy_eV_per_atom": -0.251, "structure_is_from": "the Materials Project"}, {"formula": "TiIn", "space_group": "P4/mmm", "share_of_atoms": 0.417, "formation_energy_eV_per_atom": -0.263, "structure_is_from": "the Materials Project"}], "energy_above_that_mixture_meV_per_atom": 68}, "structure": {"cell": {"a": 4.224, "b": 4.36, "c": 8.72}, "sites": [["Ti", "1a", 0, 0, 0], ["Ti", "2s", 0.5, 0, 0.2576], ["In", "1c", 0, 0, 0.5], ["In", "1f", 0.5, 0.5, 0], ["In", "1h", 0.5, 0.5, 0.5], ["In", "2r", 0, 0.5, 0.234]], "relaxed_in": "r²SCAN", "before_relaxation": {"source": "a guess, made by putting other elements into another crystal's structure, and relaxing or resizing it with learned potentials", "space_group": "Pmmm", "cell": {"a": 4.216, "b": 4.352, "c": 8.746}, "sites": [["Ti", "1a", 0, 0, 0], ["Ti", "2s", 0.5, 0, 0.2607], ["In", "1c", 0, 0, 0.5], ["In", "1f", 0.5, 0.5, 0], ["In", "1h", 0.5, 0.5, 0.5], ["In", "2r", 0, 0.5, 0.2327]]}}, "notes_on_the_results": {"notes": ["The relaxed crystal is itself among the listed phases, one built by analogy with a form of Ti₃Al₅.", "Only some starts reach its moments, and DFT often gives such a metal moments that the real one lacks, so this one's may not be real."]}, "run_times": {"relaxation_and_ground_state": ["The learned potential PET-MAD, first guess at the structure, which DFT may not use (8 atoms): 10 s on 4 vCPUs (AMD EPYC).", "r²SCAN single point, 10 runs (8 atoms): from 11 s (196 k-points, light settings) to 26 s (196 k-points, spin-polarised, light settings) on 4 vCPUs (Intel Xeon), summing to 3.2 min.", "r²SCAN single point, 8 runs (16 atoms, spin-polarised): from 11 s (98 k-points, light settings) to 29 s (256 k-points) on 16 vCPUs (Intel Xeon), summing to 2.3 min.", "r²SCAN relaxation, 5 runs (spin-polarised, 5 steps): from 17 s (8 atoms, 216 k-points) to 41 s (16 atoms, 144 k-points) on 16 vCPUs (Intel Xeon), summing to 2.0 min.", "r²SCAN single point with band energies (16 atoms, 256 k-points, bands at 137 k-points, spin-polarised): 41 s on 16 vCPUs (Intel Xeon).", "Together these used 93 vCPU-minutes."]}}